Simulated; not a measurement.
{"formula": "Ba3FeNb2O9", "space_group": "C2/m", "property": "lattice thermal conductivity", "of": {"temperature_K": 300}, "method": {"name": "harmonic phonons by finite displacements in r²SCAN+U", "program": "Our DFT code for the forces and phonopy 4.13 for the interpolation, with our own scripts for the force constants and sums", "known_error": "In our tests of r²SCAN, 11 of 136 crystals with a measured structure had an imaginary mode, and in 7 crystals whose lowest mode was at 20i to 73i cm⁻¹, VASP's lay within 9 cm⁻¹ of it."}, "notes": ["Its magnetic state has less symmetry than its space group, as has any distortion that comes with it, which can split modes, and where it makes two kinds of one named point, the softer is listed.", "Wavevectors q are in the reciprocal axes of the conventional cell.", "The remaining notes are on the crystal's structure and ground state.", "In our tests on oxides, the gap in r²SCAN with a U missed measured ones by 0.5 eV on average, and was about as often too wide as too narrow.", "r²SCAN+U can choose the wrong magnetic order, or give one to a crystal that really has none.", "With a U, an order of the d orbitals can distort a crystal far more than it really does."], "caution": "Some of these results are doubtful; see the notes after them.", "structure": {"cell": {"a": 10.094, "b": 5.762, "c": 7.151, "beta": 90.28}, "sites": [["Ba", "2a", 0, 0, 0], ["Ba", "4i", 0.3346, 0, 0.6649], ["Fe", "2c", 0, 0, 0.5], ["Nb", "4i", 0.3333, 0, 0.176], ["O", "2b", 0, 0.5, 0], ["O", "4e", 0.25, 0.25, 0], ["O", "4i", 0.1746, 0, 0.3222], ["O", "8j", 0.0858, 0.2569, 0.6774]], "relaxed_in": "r²SCAN+U (U = 2.5 eV on Fe)", "starting_structure": "a calculated one, made by putting other elements into a structure from the Materials Project or the Crystallography Open Database and relaxing it with the learned potential PET-OMat"}, "values": {"conductivity_W_per_m_K": null}, "ground_state": {"method": "r²SCAN+U", "program": "our DFT code", "energy_above_hull_meV_per_atom": 0, "magnetic_order": "antiferromagnetic"}, "notes_on_the_results": {"notes": ["No conductivity was calculated, since the Boltzmann equation needs every phonon to be real.", "There are imaginary modes at 5 of the 8 wavevectors that were calculated. The lowest calculated mode is 421i cm⁻¹ at q = (1, 0, 1/2). It has 98% of its kinetic energy on O. O moves furthest. So the crystal, as calculated, would distort at 0 K.", "In a magnet with a gap, an imaginary mode of over half the spectrum's highest frequency may mean that the electrons' calculated state is itself unstable, or nearly so, to another order of charges or orbitals. Its size may then be far off, and it needn't show that the real crystal distorts.", "Its d or f orbitals are ordered, and how its modes split depends on which of their states the search found.", "The remaining notes are on the crystal's structure and ground state.", "The crystal's structure is within 0.1 Å of space group P-3m1.", "The crystal's relaxation began in space group P-3m1 with 15 atoms in the primitive cell, and didn't keep that symmetry.", "The lowest calculated mixture of competing phases rests on the fitted energy of Fe, with which that metal's compounds are usually off by 0.1 eV for each of its atoms, and seldom by over 0.3. Alloys and other metal-rich compounds of Fe are left out in r²SCAN+U, and one of them might lower the mixture."]}, "run_times": {"this_property": ["Our DFT code, r²SCAN+U single point, 232 runs (spin-polarised): from 36 s (30 atoms, 72 k-points) to 3.5 min (60 atoms, 36 k-points) on 16 vCPUs (AMD EPYC), summing to 7.8 h.", "Our DFT code, PBEsol+U single point, 2 runs (30 atoms, 24 k-points, spin-polarised): 13 to 14 s each on 16 vCPUs (AMD EPYC).", "Our DFT code, PBEsol+U search for the lowest filling of the orbitals (30 atoms, 8 k-points, spin-polarised, light settings): 70 s on 4 vCPUs (AMD EPYC).", "Our DFT code, PBEsol+U relaxation, 2 runs (30 atoms, spin-polarised): 41 s (96 k-points, 2 steps) and 2.0 min (24 k-points, 20 steps) on 16 vCPUs (AMD EPYC).", "Our DFT code, PBEsol+U single point with band energies, 2 runs (30 atoms, 96 k-points, spin-polarised): 43 s (bands at 51 k-points) and 57 s (bands at 107 k-points) on 16 vCPUs (AMD EPYC).", "Our DFT code, PBEsol+U DFPT permittivity and Born charges with their ground state (30 atoms, 60 k-points, further k-points of its own for the field's response, spin-polarised): 5.3 min on 16 vCPUs (AMD EPYC).", "phonopy, phonon spectrum and thermal properties from given force constants (15 atoms): 6 s on 4 vCPUs (AMD EPYC).", "phonopy, phonon density of states from given force constants (15 atoms): 3 s on 4 vCPUs (AMD EPYC).", "Together these used 128 vCPU-hours."]}}